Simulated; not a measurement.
{"material": "amorphous SiO₂/largely crystalline HfO₂ with an oxide layer of 75% P and 25% Ga", "family": "dipole layers between amorphous silica and largely crystalline hafnia", "design": {"dopant": "P", "codopant": "Ga", "share": 25}, "added_cations_1e14_per_cm2": {"Ga": 1.81, "P": 5.44}, "method": "Learned potentials made this structure. NEP89 quenched the two films, and PET-MAD relaxed them, and then, with every mass set to 25 u, melted the middle of the stack at 5000 K, held it at 3200 K for 4.5 ps, cooled it to 1400 K in 9 ps and then to 100 K, and relaxed it. r²SCAN at 500 eV (PAW, Γ point, dipole correction) then relaxed it for up to 12 steps, towards 0.12 eV/Å. Atoms tagged 0 stayed where the potentials put them, and those tagged 2 moved as one body. The undoped stacks' and crystalline oxides' values were calculated beforehand in the DFT code, with the same PAW files. A threshold shift is the vacuum step of a blank, which is the same stack with a layer of HfO₂, less this stack's. In trials with P alone, no chain of bonds joined the silica to the hafnia in 3 of 16 cells. The shift of such a cell is that of two separate faces with the oxide between them, and not of a bonded gate stack.", "check_against_measurements": "This method missed its check: for six elements, differences between mean shifts were 0.32 V off, where 0.25 was allowed and predicting no change gives 0.44. That supports a large change's direction, and not its size. The other quantities are unchecked. No measured shift was compared for Ga. No measured shift was compared for P.", "limits": "There is no silicon channel, gate metal or fixed charge, and the layer was put at the interface by hand. The potentials have no explicit long-range electrostatics. PET-MAD's energies favour large dipoles more than r²SCAN's do, so it probably exaggerates differences between layers. The slab's free faces can set its gap. The melt's height is fixed by an assumed volume for each oxide, which the added thickness mostly repeats.", "note": "This is one small glass. Its step scatters from glass to glass by 0.6 to 1.2 V, depending on the layer, so only the mean of many is a prediction. A state's shares are as the DFT code divides it among the atoms, and another division would give other shares.", "zero_of_the_shifts": "The blank only adds HfO₂ to HfO₂, which should shift nothing, yet its vacuum step lies 0.26 ± 0.05 V from that of the stack with no layer, for an unknown cause. So the zero of these shifts is unsure by about that much, and those from the blank were mostly more negative than the measured ones.", "threshold_shift_of_all_cells_V": {"mean": -0.287, "standard_error": 0.1, "cells": 124, "mean_from_the_stack_with_no_layer": -0.021}, "r2SCAN": {"vacuum_step_hafnia_less_silica_eV": -1.69, "slab_gap_eV": 4.059, "highest_filled_state_shares": {"O": 0.96, "Si": 0.0, "Hf": 0.04, "P": 0.0, "Ga": 0.0}, "lowest_empty_state_shares": {"O": 0.44, "Si": 0.0, "Hf": 0.56, "P": 0.0, "Ga": 0.0}, "threshold_shift_V": 0.301, "largest_force_left_eV_per_angstrom": 0.083, "dopants": {"Ga": {"effective_coordination_number": 3.94, "oxygen_bond_angstrom": 1.837, "share_of_its_oxygens_on_Si": 0.12, "share_of_its_oxygens_on_Hf": 0.25}, "P": {"effective_coordination_number": 3.94, "oxygen_bond_angstrom": 1.537, "share_of_its_oxygens_on_Si": 0.05, "share_of_its_oxygens_on_Hf": 0.64}}, "Si_O_Si_bridges": 47, "oxygens_on_one_Si": 2, "O_O_bonds": 0}, "structure_from_the_learned_potentials": {"cell_angstrom": [10.5, 10.5, 30.0], "elements": "O O O Si O O Si Si O O O O O O Si O O Si Si O O O Si O O Si Si Si Si O O O Si Si O O O O O O O O O Si O Si O O O O O O Si Si Si O Si O Si O Si O O Si O Si Si O O O O O O O Hf O O O Hf O O O Hf O O O O Hf Hf Hf O Hf Hf Hf O Hf Hf O Hf O Hf Hf O O O Hf Hf O O O O O Hf O O O Hf O O O Hf Hf O Hf O Hf Hf O O O O O O O O O Hf O O O O O O O O O P P O O O O P Ga O O O O O O O P O O O P Ga O O P", "tags": "00101011101100111000011000001111010101111000110011001100011111110000110021212221121112122211212111211121221221111212221222212111111222112222121211111111111111111111111111", "positions_angstrom": [[1.993, 1.491, 8.91], [4.124, 2.274, 7.513], [3.833, 9.056, 10.469], [9.264, 4.665, 5.988], [8.687, 8.789, 9.953], [5.684, 2.677, 5.481], [4.845, 9.982, 9.574], [3.736, 4.105, 11.179], [8.073, 0.122, 12.958], [8.797, 4.752, 7.543], [7.604, 8.184, 12.244], [0.906, 5.753, 9.737], [2.145, 7.383, 7.973], [10.11, 0.345, 8.665], [6.459, 5.355, 10.574], [10.096, 9.092, 12.407], [3.501, 3.648, 9.662], [0.971, 0.713, 7.902], [4.201, 2.12, 5.907], [4.209, 0.537, 5.545], [8.827, 8.846, 5.998], [3.978, 2.765, 12.04], [8.717, 10.265, 9.243], [0.707, 1.694, 6.619], [6.186, 9.282, 5.978], [2.077, 8.446, 6.74], [9.853, 7.606, 6.308], [4.667, 9.713, 6.366], [4.797, 1.432, 11.675], [4.543, 8.178, 13.049], [7.646, 4.865, 11.571], [6.581, 4.566, 9.159], [0.854, 7.152, 8.937], [8.899, 3.854, 11.333], [7.365, 2.613, 7.612], [5.008, 5.108, 11.229], [4.688, 10.034, 7.954], [4.682, 1.02, 10.095], [0.831, 6.804, 12.202], [0.863, 8.316, 10.104], [4.234, 0.195, 12.535], [10.065, 7.369, 7.934], [2.804, 2.816, 5.334], [7.881, 3.848, 8.53], [8.226, 0.812, 10.365], [7.855, 1.27, 11.869], [1.689, 9.894, 7.345], [1.978, 3.761, 7.611], [10.308, 4.478, 11.741], [6.688, 6.898, 10.186], [3.549, 8.567, 6.065], [7.71, 10.076, 8.001], [3.713, 9.207, 12.114], [1.005, 5.456, 11.345], [2.926, 2.761, 8.48], [8.186, 3.61, 5.315], [1.425, 3.113, 6.226], [6.257, 9.448, 10.176], [8.636, 9.125, 13.065], [9.483, 0.378, 15.291], [7.294, 8.302, 10.649], [8.775, 2.535, 12.248], [6.336, 1.772, 11.975], [0.856, 8.351, 11.737], [9.304, 6.249, 5.572], [7.235, 2.443, 5.99], [7.643, 9.903, 6.391], [7.726, 0.898, 5.699], [8.857, 3.444, 9.758], [2.428, 4.832, 11.744], [0.268, 4.088, 5.655], [0.856, 7.983, 5.756], [8.169, 4.876, 24.632], [10.29, 10.162, 18.826], [1.624, 3.123, 24.256], [2.011, 6.971, 17.106], [8.166, 1.377, 24.628], [0.153, 10.124, 22.871], [9.539, 8.374, 23.157], [7.503, 0.148, 19.471], [0.816, 2.408, 19.756], [0.151, 3.126, 22.869], [6.888, 6.381, 20.8], [5.491, 1.314, 20.932], [8.461, 6.158, 19.822], [2.876, 10.131, 22.673], [8.09, 3.023, 19.21], [1.625, 10.124, 24.258], [1.625, 6.623, 24.252], [6.876, 6.624, 24.26], [5.028, 6.422, 19.747], [1.67, 3.819, 20.769], [4.291, 8.376, 23.155], [2.489, 3.439, 17.109], [2.919, 8.376, 24.624], [8.642, 8.931, 19.228], [10.428, 6.616, 20.216], [10.029, 7.535, 18.449], [6.872, 3.124, 24.257], [3.052, 3.403, 19.062], [7.204, 2.428, 20.877], [7.625, 3.495, 17.262], [0.476, 1.375, 24.684], [4.127, 2.408, 16.272], [2.92, 4.874, 24.623], [9.539, 1.374, 23.157], [9.686, 1.572, 19.191], [5.728, 8.378, 24.685], [5.401, 3.123, 22.867], [4.648, 9.272, 15.951], [9.053, 1.528, 21.097], [9.24, 2.226, 17.263], [5.717, 9.888, 20.256], [2.878, 6.626, 22.669], [5.342, 6.68, 15.882], [5.404, 6.626, 22.87], [4.286, 1.374, 23.157], [0.478, 4.877, 24.682], [6.985, 8.363, 20.448], [8.127, 10.125, 22.674], [6.874, 10.124, 24.257], [9.537, 4.875, 23.157], [8.169, 8.374, 24.63], [4.809, 4.428, 19.364], [0.478, 8.372, 24.683], [3.222, 6.903, 20.563], [1.126, 8.699, 18.013], [8.836, 4.947, 16.435], [9.626, 8.318, 20.984], [10.322, 4.771, 21.147], [6.538, 5.363, 17.904], [8.126, 6.624, 22.674], [0.154, 6.624, 22.863], [5.727, 4.874, 24.682], [6.388, 4.338, 20.713], [1.736, 5.614, 19.847], [4.29, 4.874, 23.153], [5.725, 1.374, 24.683], [2.872, 3.12, 22.67], [2.918, 1.376, 24.632], [3.715, 4.81, 21.109], [8.123, 3.128, 22.673], [1.745, 8.054, 19.844], [5.406, 10.125, 22.864], [2.846, 9.765, 17.626], [2.122, 9.115, 12.361], [1.935, 6.3, 15.74], [5.338, 1.934, 17.013], [8.365, 9.287, 17.06], [0.37, 6.02, 15.398], [4.962, 0.581, 17.718], [2.543, 4.908, 15.616], [9.298, 9.452, 15.867], [10.398, 1.832, 15.893], [6.163, 4.291, 15.814], [4.314, 8.549, 21.098], [5.688, 2.823, 18.254], [1.528, 1.822, 16.616], [2.555, 7.231, 14.709], [5.037, 8.909, 18.507], [8.671, 8.67, 14.642], [5.56, 5.392, 16.666], [0.2, 8.93, 16.169], [6.673, 1.811, 16.32], [10.36, 3.528, 15.035], [4.329, 9.65, 17.383], [4.326, 7.815, 14.796], [0.619, 4.391, 17.3], [4.238, 4.991, 17.414], [10.275, 4.68, 16.054]]}, "structure_after_r2SCAN": {"cell_angstrom": [10.5, 10.5, 30.0], "elements": "O O O Si O O Si Si O O O O O O Si O O Si Si O O O Si O O Si Si Si Si O O O Si Si O O O O O O O O O Si O Si O O O O O O Si Si Si O Si O Si O Si O O Si O Si Si O O O O O O O Hf O O O Hf O O O Hf O O O O Hf Hf Hf O Hf Hf Hf O Hf Hf O Hf O Hf Hf O O O Hf Hf O O O O O Hf O O O Hf O O O Hf Hf O Hf O Hf Hf O O O O O O O O O Hf O O O O O O O O O P P O O O O P Ga O O O O O O O P O O O P Ga O O P", "tags": "00101011101100111000011000001111010101111000110011001100011111110000110021212221121112122211212111211121221221111212221222212111111222112222121211111111111111111111111111", "positions_angstrom": [[1.993, 1.491, 8.91], [4.124, 2.274, 7.513], [3.761, 9.082, 10.416], [9.264, 4.665, 5.988], [8.649, 8.803, 9.943], [5.684, 2.677, 5.481], [4.806, 10.003, 9.564], [3.728, 4.134, 11.175], [7.926, 0.091, 12.865], [8.797, 4.752, 7.543], [7.555, 8.127, 12.186], [0.884, 5.752, 9.731], [2.145, 7.383, 7.973], [10.11, 0.345, 8.665], [6.474, 5.362, 10.562], [10.025, 9.132, 12.37], [3.486, 3.668, 9.661], [0.971, 0.713, 7.902], [4.201, 2.12, 5.907], [4.209, 0.537, 5.545], [8.827, 8.846, 5.998], [3.888, 2.779, 12.037], [8.709, 10.28, 9.238], [0.707, 1.694, 6.619], [6.186, 9.282, 5.978], [2.077, 8.446, 6.74], [9.853, 7.606, 6.308], [4.667, 9.713, 6.366], [4.721, 1.456, 11.654], [4.481, 8.17, 12.936], [7.707, 4.922, 11.533], [6.583, 4.554, 9.16], [0.854, 7.152, 8.937], [8.913, 3.844, 11.321], [7.365, 2.613, 7.612], [5.046, 5.072, 11.245], [4.688, 10.034, 7.954], [4.619, 1.039, 10.076], [0.706, 6.81, 12.174], [0.832, 8.322, 10.089], [4.162, 0.206, 12.5], [10.065, 7.369, 7.934], [2.804, 2.816, 5.334], [7.881, 3.848, 8.53], [8.185, 0.841, 10.328], [7.771, 1.288, 11.821], [1.689, 9.894, 7.345], [1.978, 3.761, 7.611], [10.358, 4.398, 11.724], [6.644, 6.9, 10.12], [3.549, 8.567, 6.065], [7.71, 10.076, 8.001], [3.638, 9.226, 12.051], [0.987, 5.463, 11.337], [2.926, 2.761, 8.48], [8.186, 3.61, 5.315], [1.425, 3.113, 6.226], [6.205, 9.461, 10.188], [8.544, 9.119, 12.985], [9.313, 0.412, 15.139], [7.244, 8.3, 10.601], [8.709, 2.532, 12.237], [6.261, 1.82, 11.92], [0.78, 8.361, 11.718], [9.304, 6.249, 5.572], [7.235, 2.443, 5.99], [7.643, 9.903, 6.391], [7.726, 0.898, 5.699], [8.864, 3.436, 9.748], [2.457, 4.945, 11.728], [0.268, 4.088, 5.655], [0.856, 7.983, 5.756], [7.908, 4.849, 24.433], [10.104, 10.166, 18.705], [1.363, 3.097, 24.057], [1.856, 7.008, 16.963], [7.905, 1.35, 24.428], [-0.108, 10.098, 22.672], [9.278, 8.347, 22.958], [7.266, 0.165, 19.344], [0.666, 2.365, 19.58], [-0.11, 3.099, 22.67], [6.682, 6.353, 20.596], [5.245, 1.302, 20.748], [8.275, 6.126, 19.661], [2.615, 10.104, 22.474], [7.923, 3.013, 19.015], [1.364, 10.098, 24.059], [1.364, 6.596, 24.053], [6.615, 6.597, 24.061], [4.82, 6.391, 19.528], [1.496, 3.812, 20.542], [4.03, 8.349, 22.955], [2.369, 3.45, 16.85], [2.658, 8.35, 24.425], [8.439, 8.941, 19.066], [10.232, 6.606, 20.05], [9.828, 7.554, 18.292], [6.611, 3.097, 24.058], [2.866, 3.408, 18.821], [6.997, 2.373, 20.642], [7.501, 3.497, 17.068], [0.215, 1.348, 24.485], [4.02, 2.418, 16.041], [2.658, 4.847, 24.423], [9.278, 1.348, 22.958], [9.529, 1.582, 19.005], [5.467, 8.351, 24.485], [5.14, 3.096, 22.667], [4.428, 9.271, 15.81], [8.859, 1.518, 20.899], [9.134, 2.265, 17.073], [5.497, 9.869, 20.117], [2.617, 6.599, 22.469], [5.243, 6.694, 15.729], [5.143, 6.599, 22.671], [4.025, 1.347, 22.958], [0.217, 4.85, 24.483], [6.77, 8.331, 20.244], [7.866, 10.098, 22.474], [6.613, 10.098, 24.057], [9.276, 4.848, 22.958], [7.908, 8.348, 24.431], [4.627, 4.405, 19.153], [0.217, 8.345, 24.484], [3.02, 6.867, 20.358], [0.943, 8.72, 17.894], [8.708, 4.969, 16.27], [9.399, 8.308, 20.812], [10.159, 4.748, 20.959], [6.406, 5.356, 17.734], [7.865, 6.598, 22.475], [-0.108, 6.597, 22.663], [5.466, 4.848, 24.482], [6.187, 4.298, 20.514], [1.534, 5.603, 19.613], [4.029, 4.847, 22.953], [5.464, 1.347, 24.484], [2.611, 3.093, 22.47], [2.657, 1.349, 24.433], [3.506, 4.788, 20.902], [7.862, 3.101, 22.473], [1.523, 8.041, 19.717], [5.144, 10.099, 22.665], [2.645, 9.817, 17.5], [2.054, 9.121, 12.327], [1.791, 6.358, 15.584], [5.206, 1.93, 16.808], [8.204, 9.354, 16.93], [0.228, 6.073, 15.246], [4.794, 0.591, 17.512], [2.405, 4.973, 15.415], [9.148, 9.502, 15.744], [10.267, 1.87, 15.67], [6.06, 4.305, 15.621], [4.096, 8.505, 20.912], [5.537, 2.813, 18.06], [1.407, 1.845, 16.361], [2.406, 7.307, 14.57], [4.812, 8.927, 18.36], [8.546, 8.665, 14.557], [5.454, 5.393, 16.484], [0.052, 9.001, 16.061], [6.551, 1.796, 16.139], [10.229, 3.583, 14.834], [4.122, 9.677, 17.23], [4.202, 7.806, 14.664], [0.504, 4.404, 17.105], [4.116, 4.974, 17.191], [10.145, 4.713, 15.873]]}, "run_times": ["melt and quench of 2 cells with the learned potential PET-MAD, 64 runs (170 atoms): 2,056 to 5,456 s each on 4 vCPUs (AMD EPYC, Intel Xeon).", "r²SCAN relaxation, 127 runs (170 atoms): 117 to 1,226 s each on 16 vCPUs (AMD EPYC, Intel Xeon).", "HSE06 single point, 4 runs (170 atoms): 515 to 1,251 s each on 16 vCPUs (AMD EPYC, Intel Xeon)."]}